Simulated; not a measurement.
{"formula": "Cd2SiO4", "space_group": "Fddd", "property": "the elastic constants, and the bulk, shear and Young's moduli, in a hybrid", "method": {"name": "small strains in a hybrid, starting from the crystal as relaxed in PBE0", "program": "dft", "run_in": "PBE0", "as_run": ["The DFT code strained the relaxed crystal in PBE0. Its stresses are corrected for a coarse k-mesh by runs of r²SCAN."], "by_quantity": ["bulk modulus: PBE0, Hill's mean"], "in_general": "The crystal is strained slightly along each independent direction, in the hybrid that relaxed it and its own magnetic order. Each cell's atoms are relaxed on a coarse k-mesh, and r²SCAN's change of stress on a fine one corrects for that, except in a magnetic or correlated insulator, or where a strain nearly closes r²SCAN's gap. The moduli are Hill's means at 0 K. The DFT code relaxes the crystal and each strained cell's atoms, and gives the stresses. Our own scripts combine them and fit the constants."}, "notes": ["The DFT code strained the relaxed crystal in PBE0. Its stresses are corrected for a coarse k-mesh by runs of r²SCAN."], "structure": {"origin_choice": 2, "cell": {"a": 6.045, "b": 9.873, "c": 11.808}, "sites": [["Cd", "16f", 0.125, 0.4389, 0.125], ["Si", "8a", 0.125, 0.125, 0.125], ["O", "32h", 0.0298, 0.2716, 0.449]], "relaxed_in": "PBE0", "starting_structure": "a calculated one from the Materials Project"}, "values": {"bulk_modulus_in_GPa": 124, "shear_modulus_in_GPa": 45, "Young's_modulus_in_GPa": 120}, "notes_on_the_results": {"notes": ["Elastic constants in GPa (atoms relaxed under strains of about 1%, x along a and y in the plane of a and b): C₁₁ = 180, C₁₂ = 60.1, C₁₃ = 136, C₂₂ = 166, C₂₃ = 82.4, C₃₃ = 287, C₄₄ = 25.3, C₅₅ = 56.3, C₆₆ = 40.8.", "A polycrystal, by Hill's mean: bulk modulus 124 GPa, shear modulus 45.0 GPa, Young's modulus 120 GPa, Poisson's ratio 0.34.", "Held at PBE0's lattice and not its own, and with its atoms relaxed, r²SCAN gives a bulk modulus of 126 GPa and a shear modulus of 44.9 GPa."]}, "run_times": {"this_calculation": ["r²SCAN relaxation in a fixed cell for the elastic constants, 7 runs (14 atoms, 5×5×5 k-mesh): from 6 s to 13 s (both of those: 4 steps) on 16 vCPUs, summing to 63 s.", "PBE0 relaxation in a fixed cell for the elastic constants, 6 runs (14 atoms, 32 k-points): from 13 s to 49 s (both of those: 3 steps) on 16 vCPUs, summing to 2.3 min.", "r²SCAN single point for the elastic constants, 12 runs (14 atoms): from 4 s (32 k-points) to 10 s (5×5×5 k-mesh) on 4 vCPUs, summing to 84 s.", "Together these used 59 vCPU-minutes."]}}